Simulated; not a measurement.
{"formula": "SrPt2GeSb", "space_group": "P2_1/m", "property": "relaxed structure and formation energy", "method": {"name": "r²SCAN", "program": "our DFT code", "known_error": "On compounds other than oxides and halides in our tests, it missed measured formation enthalpies by 0.06 eV per atom and volumes by 1.6% on average. Its competing phases and elements may have used any of our builds. Put on one zero, their energies agreed within 0.13 meV per atom in nine of ten, but about one magnetic run in fifty ended in another state."}, "notes": ["A learned potential took the relaxation's first steps, and DFT finished it. No distortion of lower symmetry was looked for, except any that an order of spins or orbitals brings, so the crystal may be unstable against one.", "The values with spin–orbit coupling rest on a further run, with no atom moved. All the others leave it out. In our tests on six compounds, our DFT code and VASP differed by 0.01 eV per atom on average in the coupling's effect on the formation energy.", "The hull is built from a list of measured and predicted phases of these elements, in the same method. Most of those were relaxed by a learned potential and then loosely by DFT, which in a few left the potential's cell as it was.", "In our tests the cohesive energies of 22 transition metals missed by 0.4 eV per atom on average, and a compound carries its elements' errors in proportion.", "The states at the Fermi level are averaged over about 0.1 eV.", "A label such as Pt1 counts that element's sites, in the structure's order.", "The formation energy is relative to fcc Sr (ferromagnetic in r²SCAN, unlike the real metal; the moments lower that metal by about 8 meV per Sr atom), fcc Pt, diamond Ge and rhombohedral Sb.", "Our list of phases has no other structure of this formula, so none was compared."], "caution": "Some of these results are doubtful; see the notes after them.", "structure": {"cell": {"a": 4.587, "b": 4.54, "c": 10.332, "beta": 91.96}, "sites": [["Sr", "2e", 0.2386, 0.25, 0.2608], ["Pt", "2e", 0.2593, 0.25, 0.6075], ["Pt", "2e", 0.8027, 0.25, 0.0035], ["Ge", "2e", 0.7522, 0.25, 0.4998], ["Sb", "2e", 0.2895, 0.25, 0.8672]], "relaxed_in": "r²SCAN", "before_relaxation": {"source": "a calculated one from the Open Quantum Materials Database", "space_group": "P2_1/m", "cell": {"a": 4.639, "b": 4.574, "c": 10.371, "beta": 91.94}, "sites": [["Sr", "2e", 0.2384, 0.25, 0.2588], ["Pt", "2e", 0.2603, 0.25, 0.6088], ["Pt", "2e", 0.8033, 0.25, 0.0026], ["Ge", "2e", 0.7536, 0.25, 0.5011], ["Sb", "2e", 0.2922, 0.25, 0.8683]]}}, "values": {"formation_energy_eV_per_atom": -0.862, "energy_above_hull_meV_per_atom": 0, "cohesive_energy_eV_per_atom": 4.78, "band_gap_eV": 0.0, "states_at_fermi_level_per_eV_per_atom": 0.4, "unenhanced_sommerfeld_coefficient_mJ_per_K2_per_mol_of_atoms": 0.95, "density_g_per_cm3": 10.38, "volume_Å3_per_atom": 21.5, "magnetic_order": "none", "formation_energy_with_spin_orbit_eV_per_atom": -0.838, "band_gap_with_spin_orbit_eV": 0.0, "states_at_fermi_level_with_spin_orbit_per_eV_per_atom": 0.39, "dimensions_of_bonding": 3, "is_polar": false, "nearest_neighbours_Å": {"Pt–Ge": 2.53, "Pt–Sb": 2.68, "Sr–Pt": 3.27}, "neighbours": {"Sr": "9 Pt at 3.27 to 3.77 Å, 4 Ge (1 at 3.35, 2 at 3.36 and 1 at 3.38 Å) and 4 Sb (2 at 3.43 and 2 at 3.54 Å) [1 more Sb at 4.08 Å]", "Pt1": "4 Ge (2 at 2.53, 1 at 2.54 and 1 at 2.55 Å), 1 Sb at 2.68 Å and 5 Sr (2 at 3.48, 2 at 3.53 and 1 at 3.58 Å)", "Pt2": "4 Sb (3 at 2.68 and 1 at 2.70 Å), 2 Pt at 2.91 Å and 4 Sr (1 at 3.27, 2 at 3.55 and 1 at 3.77 Å) [2 more Pt at 3.59 Å]", "Ge": "4 Pt (2 at 2.53, 1 at 2.54 and 1 at 2.55 Å), 4 Ge (2 at 3.21 and 2 at 3.24 Å) and 4 Sr (1 at 3.35, 2 at 3.36 and 1 at 3.38 Å)", "Sb": "5 Pt (4 at 2.68 and 1 at 2.70 Å) and 4 Sr (2 at 3.43 and 2 at 3.54 Å) [1 more Sr at 4.08 Å]"}, "lowest_mixture_of_other_formulas": [{"formula": "SrPt2Ge2", "space_group": "P2_1/c", "share_of_atoms": 0.444, "formation_energy_eV_per_atom": -0.858, "structure_is_by_analogy": true}, {"formula": "SrPt4Sb6", "space_group": "C2/c", "share_of_atoms": 0.244, "formation_energy_eV_per_atom": -0.691, "structure_is_by_analogy": true}, {"formula": "SrPtSb", "space_group": "I4_1md", "share_of_atoms": 0.2, "formation_energy_eV_per_atom": -1.09, "structure_is_from": "Alexandria"}, {"formula": "SrPt3Ge", "space_group": "Cmcm", "share_of_atoms": 0.111, "formation_energy_eV_per_atom": -0.825, "structure_is_by_analogy": true}], "energy_above_that_mixture_meV_per_atom": -2}, "notes_on_the_results": {"notes": ["In a separate calculation of its elastic constants at 0 K, a strain lowered the structure's energy, so it came out mechanically unstable. These values are for it undistorted.", "The relaxed crystal is itself among the listed phases, one from OQMD.", "No lower state came from starting with parallel or opposed spins."]}, "run_times": {"relaxation_and_ground_state": ["The learned potential PET-MAD, first guess at the structure, which DFT may not use (10 atoms): 13 s on 4 vCPUs (AMD EPYC).", "Our DFT code, r²SCAN single point, 5 runs (10 atoms): from 16 s to 19 s (both of those: 168 k-points, light settings) on 4 vCPUs (AMD EPYC), summing to 89 s.", "Our DFT code, r²SCAN single point, 9 runs: from 9 s (10 atoms, 168 k-points, spin-polarised, light settings) to 31 s (20 atoms, 84 k-points, spin-polarised, light settings) on 16 vCPUs (AMD EPYC), summing to 2.5 min.", "Our DFT code, r²SCAN relaxation (10 atoms, 168 k-points, 6 steps): 13 s on 16 vCPUs (AMD EPYC).", "Our DFT code, r²SCAN single point with band energies (10 atoms, 210 k-points, bands at 303 k-points): 14 s on 16 vCPUs (AMD EPYC).", "Our DFT code, r²SCAN single point with density of states (10 atoms, 96 k-points, 768-point k-mesh for the density of states): 15 s on 16 vCPUs (AMD EPYC).", "Our DFT code, r²SCAN+SOC single point with density of states (10 atoms, 96 k-points, 768-point k-mesh for the density of states): 47 s on 16 vCPUs (AMD EPYC).", "Together these used 70 vCPU-minutes."]}}